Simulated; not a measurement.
{"formula": "BiGa2S4", "space_group": "P4/nnc", "property": "point defect", "of": {"defect": "F on S's site"}, "method": {"name": "HSE06 supercell at one k-point, with the atoms held where r²SCAN left them after a search in PBEsol, and corrected for its size", "program": "VASP 6.6.1, with our DFT code for the band gap and the permittivities, and pydefect 0.10.1 for the correction"}, "notes": ["Charges from +1 to −3 were calculated, in a supercell of 56 atoms whose images lie 10.7 Å apart. There, at one mean-value k-point, away from Γ, VASP relaxed 15 defect structures with PBEsol, and then, with r²SCAN, the best at each charge that the defect held. A relaxation stops, often at its first step in the second functional, once it is predicted to gain under 4 meV more in the first or 8 meV in the second, and that gain is counted. One that runs out of steps may have up to 50 meV left. The size correction (after Kumagai and Oba) uses a static permittivity of 9.1 to 17.3 by axis.", "Only the nearest neighbours are listed, so longer bonds may be left out.", "In such a compound of Bi, HSE06's gap may be too wide as well as too narrow, and the levels' depths err with it.", "The remaining notes are on the crystal's structure and ground state.", "Without spin–orbit coupling, the gap in r²SCAN of a compound of Pb, Bi or Po can be far wider than the real one, as it is in PbTe and Bi₂Te₃.", "With spin–orbit coupling a gap in r²SCAN is usually too narrow, so it needn't be nearer the real one than the gap without."], "caution": "Some of these results are doubtful; see the notes after them.", "structure": {"origin_choice": 2, "cell": {"a": 7.594, "c": 12.113}, "sites": [["Bi", "4e", 0.25, 0.25, 0.1201], ["Ga", "4c", 0.25, 0.75, 0.75], ["Ga", "4d", 0.25, 0.75, 0], ["S", "16k", 0.0891, 0.5903, 0.6252]], "relaxed_in": "r²SCAN", "starting_structure": "a calculated one from the Materials Project"}, "values": {"host_band_gap_eV": 3.3, "stable_charges": null, "transition_levels": [{"charges": "+1/-1", "above_valence_band_eV": 2.2, "below_conduction_band_eV": 1.1}, {"charges": "-1/-3", "above_valence_band_eV": null, "below_conduction_band_eV": null}]}, "ground_state": {"method": "r²SCAN", "program": "our DFT code", "energy_above_hull_meV_per_atom": 0, "magnetic_order": "none"}, "notes_on_the_results": {"notes": ["VASP then ran HSE06 on five of the defect's structures and on the perfect cell, with the atoms held. Those are the states that were stable in r²SCAN or might become so, and the hybrid hasn't tested any other charge. The valence-band top is the perfect cell's highest level, moved by r²SCAN's step from its k-point to the true top, and the gap of 3.3 eV is HSE06's by our DFT code. These values leave out spin–orbit coupling, which narrows the ground state's gap by 0.84 eV.", "The study in r²SCAN has these doubts. At a charge of −3, but for the move of the conduction-band bottom to HSE06's, electrons are bound hardly more deeply than in the perfect crystal, if at all, and may lie on the host. So that charge isn't counted. Whether a charge more negative than −1 is stable isn't known, since that turns on an energy that this method can't give. The hybrid ran only on its structures, so a level beside a charge of −3 isn't settled here either.", "As the Fermi level rises through the gap, the defect's charge seems to go from +1 to −1, then −3. (+1/−1) lies 2.20 eV above the valence-band top and 1.10 eV below the conduction-band bottom. It takes more than one electron at once (negative U), and there the charge 0 lies 0.23 eV higher. (−1/−3) isn't settled, and came out 2.84 eV above the valence-band top and 0.46 eV below the conduction-band bottom. It takes more than one electron at once (negative U), and there the charge −2 lies 0.30 eV higher.", "Counting from the valence-band top, the study from r²SCAN's energies, in the same gap, has (+1/−1) at 2.13 eV; (−1/−3) at 2.75 eV. Not all of that study's levels are settled.", "At a charge of +1, it has 2 Ga at 2.00 Å, where S had 2 Ga at 2.29 Å, and lies 0.8 Å off the site. At a charge of −1, it has 2 Ga at 1.84 to 2.46 Å, where S had 2 Ga at 2.29 Å, and lies 1.0 Å off the site, and one Ga atom has moved 0.8 Å towards the defect's site. At a charge of −3, it has 1 Ga at 2.12 Å and 1 Bi at 2.28 Å, where S had 2 Ga at 2.29 Å (of which 2 Ga are now 3.39 to 3.42 Å away), and lies 1.6 Å off the site, and one Bi atom has moved 1.2 Å towards the defect's site."], "on_the_method": {"known_error": "Twenty donors' levels were 0.13 eV from measured ones on average, but the eight deeper than 0.1 eV were 0.3 off and the worst 1.2."}}, "run_times": {"this_property": ["Our DFT code, r²SCAN single point (28 atoms, 18 k-points): 13 s on 4 vCPUs (Intel Xeon 6975P-C).", "Our DFT code, HSE06 single point with band energies (28 atoms, 18 k-points, bands at 4 k-points): 2.9 min on 32 vCPUs (AMD EPYC).", "Our DFT code, r²SCAN single point with band energies (28 atoms, 32 k-points, bands at 4 k-points): 20 s on 4 vCPUs (Intel Xeon 6975P-C).", "Our DFT code, r²SCAN DFPT Γ-point phonons, permittivity and Born charges with their ground state (28 atoms, 18 k-points, further k-points of its own for the field's response): 98 s on 16 vCPUs (AMD EPYC).", "pydefect, finite-size charge corrections, 20 runs: 2 to 4 s each on 4 vCPUs (AMD EPYC), summing to 47 s.", "Its runs, timed or not, include those on the perfect crystal, and the semilocal search for the defect's structures."]}}